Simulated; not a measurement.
{"material": "amorphous Ta₇₀Zr₃₀ oxide", "nominal_atomic_percent": {"O": 70.15, "Ta": 20.9, "Zr": 8.96}, "how_its_cells_were_made": "The learned potential PET-MAD-S 1.6 cooled 6 melts of about 100 atoms (starting temperature 4100 to 4500 K) at 91 to 99 K/ps, with its pressure corrected to DFT's, to 45% of their starting temperature, and then to 300 K in a few ps. VASP, in r²SCAN+rVV10 without spin, then relaxed each glass's atoms and volume at 0 K. Springs kept the hot anions from pairing. So fast a quench leaves more disorder than a real glass has, and the composition may really crystallise or unmix.", "cell": "Number 2 of 6. One cell's values scatter about the glass's.", "atoms_in_the_cell": {"O": 73, "Ta": 22, "Zr": 9}, "structure": {"method": "A learned potential's quench, last relaxed in r²SCAN+rVV10 by our DFT code.", "cubic_cell_side_angstrom": 11.131, "positions_angstrom": {"O": [[4.29, 8.04, 4.73], [5.81, 7.47, 10.8], [8.84, 0.78, 0.54], [8.98, 7.08, 11.05], [6.94, 5.0, 8.12], [2.32, 10.91, 1.8], [1.86, 5.32, 8.68], [2.45, 8.85, 3.33], [9.48, 3.87, 7.27], [2.27, 3.42, 10.77], [7.76, 11.04, 2.86], [8.61, 6.59, 5.29], [1.62, 4.26, 1.86], [6.89, 3.88, 2.85], [4.54, 10.81, 3.15], [5.07, 6.85, 7.2], [10.6, 6.49, 7.4], [0.51, 6.57, 5.05], [1.13, 3.8, 6.75], [2.91, 8.63, 0.29], [3.37, 0.04, 10.85], [10.92, 3.19, 0.77], [6.71, 8.87, 3.65], [5.24, 2.87, 9.72], [3.84, 4.21, 3.64], [7.08, 4.88, 10.87], [8.02, 9.69, 10.3], [6.19, 6.14, 4.69], [0.34, 0.89, 2.96], [0.08, 3.38, 9.43], [3.75, 4.28, 7.24], [8.12, 10.85, 7.45], [3.31, 2.17, 5.61], [7.65, 1.2, 5.14], [9.16, 9.75, 5.16], [7.61, 4.09, 5.43], [8.74, 8.94, 1.58], [2.57, 1.82, 8.45], [5.88, 10.27, 0.84], [8.48, 2.84, 9.94], [5.38, 9.59, 8.49], [10.76, 5.71, 9.75], [1.72, 10.09, 9.23], [3.26, 7.77, 8.99], [10.33, 7.41, 3.12], [2.7, 8.07, 6.66], [0.81, 0.03, 6.76], [2.39, 0.15, 4.46], [6.82, 8.52, 6.5], [0.63, 9.08, 4.93], [4.25, 5.54, 9.47], [3.43, 2.0, 2.03], [2.87, 5.87, 5.7], [7.25, 6.46, 2.31], [10.2, 8.99, 7.53], [1.18, 3.9, 4.25], [3.62, 10.76, 6.68], [4.51, 6.9, 2.01], [9.87, 1.49, 6.34], [10.29, 0.49, 8.97], [4.71, 4.36, 1.22], [9.55, 4.67, 3.36], [7.08, 2.34, 7.74], [0.4, 9.45, 1.7], [0.7, 0.74, 0.09], [8.11, 7.42, 8.44], [5.33, 1.98, 4.14], [0.01, 6.07, 1.16], [2.22, 6.39, 3.25], [5.69, 10.56, 5.49], [0.05, 8.54, 10.61], [5.75, 1.65, 1.3], [2.53, 5.98, 0.3]], "Ta": [[3.28, 6.23, 7.64], [0.79, 4.63, 11.0], [11.07, 4.61, 7.93], [7.26, 6.54, 0.41], [10.34, 7.95, 1.32], [3.29, 5.28, 2.07], [4.36, 0.25, 1.31], [2.59, 3.88, 5.46], [1.64, 10.03, 0.05], [1.19, 10.33, 3.45], [5.57, 7.48, 3.52], [8.26, 2.54, 6.35], [2.16, 7.67, 4.8], [5.23, 2.99, 2.52], [7.78, 10.46, 0.95], [7.52, 10.5, 4.59], [2.24, 0.12, 7.88], [4.23, 0.58, 4.82], [6.91, 3.57, 9.29], [10.02, 10.99, 7.29], [3.87, 7.14, 10.59], [7.85, 5.14, 3.86]], "Zr": [[7.3, 9.38, 8.48], [10.16, 7.86, 5.65], [10.07, 7.53, 9.13], [10.1, 1.83, 10.5], [4.77, 8.96, 6.72], [0.28, 5.45, 3.22], [7.07, 6.48, 6.79], [3.44, 3.53, 9.15], [1.4, 1.91, 1.64]]}}, "density": {"method": "The volume that VASP's r²SCAN+rVV10 gave after the learned potential's quench.", "known_error": "It was 4% from the measured density (root mean square) in 45 oxide glasses and dense films.", "g_per_cm3": 7.19}, "thermal_conductivity": {"method": "Calculated by the harmonic theory of Allen and Feldman, in r²SCAN+rVV10 without spin, by our plane-wave PAW DFT code. That relaxed the cell's atoms again at its volume, to 0.003 eV/Å, and found its force constants by perturbation theory, at 500 eV and Γ. They were interpolated to 4×4×4 wavevectors, with the long-ranged forces of the Born charges. A mode's diffusivity sums its couplings to the others by the heat flux, and we gave that sum's delta function a Gaussian's standard deviation of 1.1 meV, which is four spacings of the lower half of the modes. The modes have Bose–Einstein statistics, and the structure is frozen at every temperature. Anharmonicity, the long free paths of sound waves, any electrons' heat and a film's interfaces are left out.", "known_error": "It usually reads low, and it failed its check on films. For about 55 bulk oxide glasses at room temperature, it gave a median 0.8 of the measured value, and 0.65 to 1.1 for eight in ten. About a quarter of those were measured as diffusivities, which we multiplied by our own heat capacities. For 19 oxide and nitride films the median was 0.8 too, but that range was 0.5 to 1.6, and it predicted the changes between one laboratory's films no better than assuming none. In–Zn and In–Ga–Zn oxides read 0.45 to 0.75, and no oxide of Hf or Zr could be checked. Other temperatures are nearly unchecked, and the cold values can be much lower still, as Si₃N₄'s was at 100 K.", "at_300_k_w_per_m_k": 0.751, "along_x_y_and_z_at_300_k_w_per_m_k": [0.714, 0.777, 0.761], "by_temperature_w_per_m_k": {"100 K": 0.383, "150 K": 0.522, "200 K": 0.623, "250 K": 0.697, "300 K": 0.751, "400 K": 0.82, "500 K": 0.861, "600 K": 0.886}}, "dielectric_response": {"method": "Perturbation theory in r²SCAN+rVV10 by our DFT code, on a shifted 2×2×2 mesh, with the ions' part from the harmonic modes at Γ. One soft mode can dominate that part in a cell.", "known_error": "These weren't themselves checked against measurements. In 356 oxide cells both constants were a median 2% above those of a method in VASP, whose static constant erred by about 25% against measured oxides. That one was 1.6 to 1.8 times too high for five of nine films with much La or Zr, and only 0.4 to 0.6 of the four highest measured constants, those of Nb₂O₅, SrTa₂O₆, LaLuO₃ and a bismuth borate.", "electronic_dielectric_constant": 4.45, "static_dielectric_constant": 21.2, "mean_born_charges_e": {"O": -2.49, "Ta": 6.09, "Zr": 5.34}}, "run_times": ["r²SCAN+rVV10 relaxation, perturbation theory with a field and Allen–Feldman sums in our DFT code (104 atoms): 638 s on 16 vCPUs (AMD EPYC)."]}